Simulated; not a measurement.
{"formula": "K4U3NpO12", "space_group": "Im-3m", "property": "magnetic ground state among collinear orders", "method": {"name": "r²SCAN+U (U = 1 eV on uranium)", "program": "dft", "known_error": "On oxides and halides of Ce and uranium we have tested it on only two measured magnets, which are too few to give its error."}, "notes": ["The moments are spins alone, and a site's is that within a sphere whose radius is about 0.4 of its atom's shortest bond.", "The values with spin–orbit coupling rest on a further run, with no atom moved and the spins started along c. All the others leave it out. A small change in an actinide's spin doesn't show that the coupling matters little.", "A partly filled 5f shell has several states in r²SCAN, and a calculation can end in one that is up to 0.1 eV per atom above the lowest, with another gap and another ranking of the magnetic orders.", "The moments on uranium and neptunium are the spins alone, without the orbital moment, which opposes the spin and is usually as large or larger. The real moments on uranium and neptunium, and their order, may be quite different, or they may vanish.", "r²SCAN puts the filled 5f levels of neptunium too high and the empty ones too low, so the real gap may be much wider than r²SCAN's, as it was by 1.5 to 2 eV in our tests of three dioxides.", "With spin–orbit coupling a gap in r²SCAN+U is usually too narrow, so it needn't be nearer the real one than the gap without."], "caution": "Some of these results are doubtful; see the notes after them.", "structure": {"cell": {"a": 8.607}, "sites": [["K", "8c", 0.25, 0.25, 0.25], ["U", "6b", 0, 0.5, 0.5], ["Np", "2a", 0, 0, 0], ["O", "12d", 0.25, 0, 0.5], ["O", "12e", 0.2493, 0, 0]], "relaxed_in": "r²SCAN+U (U = 1 eV on uranium)", "starting_structure": "a calculated one from the Alexandria database"}, "values": {"magnetic_order": "antiferromagnetic", "kind_of_order_is_decided_in_this_method": true, "net_moment_μB_per_formula_unit": 0.0, "site_moments_μB": {"U": [0.92, -0.92, 0.89, -0.89], "Np": [1.83, -1.83]}, "with_spin_orbit": {"sizes_of_spin_moments_μB": {"U": 0.85, "Np": 1.68}}, "without_it_on_the_same_k_points": {"sizes_of_spin_moments_μB": {"U": 0.91, "Np": 1.83}}, "list_of_orders_from_another_structure_or_filling": [{"order": "the ground state's order (spins opposed in all of the U–U pairs at 4.30 Å and all of the Np–U pairs at 4.30 Å)", "energy_meV_per_magnetic_atom": -14.2}, {"order": "spins opposed in 2/3 of the U–U pairs at 4.30 Å and 2/3 of the Np–U pairs at 4.30 Å", "energy_meV_per_magnetic_atom": -12.2}, {"order": "spins opposed in 1/3 of the U–U pairs at 4.30 Å and 2/3 of the Np–U pairs at 4.30 Å", "energy_meV_per_magnetic_atom": -9.5}, {"order": "Np opposed to U (spins opposed in none of the U–U pairs at 4.30 Å and all of the Np–U pairs at 4.30 Å)", "energy_meV_per_magnetic_atom": -6.3}, {"order": "parallel spins", "energy_meV_per_magnetic_atom": 0}]}, "ground_state": {"method": "r²SCAN+U", "program": "dft", "energy_above_hull_meV_per_atom": 10}, "notes_on_the_results": {"notes": ["By their coarse meshes of k-points, the list's energies can be several meV off.", "The runs in the list of orders had another structure, spin state or filling of the orbitals than the ground state, so their energies don't measure the coupling of its spins.", "Spins are opposed in all of the Np–U pairs at 4.30 Å and in all of the U–U pairs at 4.30 Å. The spins form alternating (111) layers, 2.5 Å apart. The pairs that O bridges at over 140° are Np–O–U at 4.30 Å (180°), all opposed; and U–O–U at 4.30 Å (180°), all opposed.", "This is the lowest state found from 23 collinear starts. The list's distances and energies, per U or Np atom, are from rougher runs with fewer k-points, on one structure close to the final one. With the two compared states relaxed and with the full k-points, this state lies 14.3 meV per U or Np atom below parallel spins. The list leaves out further states, from −4.4 up.", "Parallel spins gain 118 meV per U or Np atom on leaving the crystal's symmetry, under which the electrons share a degenerate level's orbitals equally. That comes from filling some of those orbitals rather than others, together with the distortion, and mostly from the filling if the atoms hardly move. The comparison of the orders allows for it.", "Spin–orbit coupling, which the search of orders leaves out, splits an f shell's levels by itself, so the real crystal may gain nothing by distorting.", "A distortion to a lower symmetry strains the crystal by up to 0.2% and shifts atoms by up to 0.07 Å, which is averaged out in the structure that is given. Before that averaging, Np has 6 O (4 at 2.11 and 2 at 2.22 Å); 2/3 of U has 6 O (2 at 2.11, 2 at 2.16 and 2 at 2.19 Å) and 1/3 has 6 O (2 at 2.09 and 4 at 2.18 Å).", "The electrons with a U may settle in several states, and this is the lowest that a search found in this cell.", "The ground state's band edges weren't searched for again with spin–orbit coupling, so its gap with that may be too wide."]}}